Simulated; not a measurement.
{"formula": "Mg3Te2Se", "space_group": "Cc", "property": "point defect", "of": {"defect": "interstitial H"}, "method": {"name": "r²SCAN+rVV10 supercell at one k-point, searched from several starting structures in PBEsol, corrected for its size, and set against HSE06's band edges", "program": "VASP 6.6.1, with our DFT code for the band edges and the permittivity, and pydefect 0.10.1 for the correction", "known_error": "Hydrogen's levels were 0.07 eV from measured ones on average in eight semiconductors, though in wide gaps it came out deep where a shallow state is also seen; formation energies were 0.5 eV off for Schottky and Frenkel pairs, nearly all in halides, and a like calculation of neutral oxygen vacancies was 0.8 eV off."}, "notes": ["Charges from +1 to −1 were calculated, in a supercell of 48 atoms whose images lie 11.7 Å apart. There, at one mean-value k-point, away from Γ, VASP relaxed eleven defect structures with PBEsol, and then, with r²SCAN+rVV10, the best at each charge that the defect held. A relaxation stops, often at its first step in the second functional, once it is predicted to gain under 4 meV more in the first or 8 meV in the second, and that gain is counted. One that runs out of steps may have up to 50 meV left. The size correction (after Kumagai and Oba) uses a static permittivity of 7.1.", "H₂ is taken as no richer than at 1000 K and 1 bar, and all else is at 0 K.", "Only its likeliest places were calculated, so a lower one may have been missed. Only the nearest neighbours are listed, so longer bonds may be left out. HSE06 often makes so wide a gap too narrow, by a few tenths of an eV or, in the widest, by over 2 eV, so levels may lie further from one edge or both than is given, and one just inside the true gap may be missed. The edges' error also passes into the formation energies of charged states, and of those with a shallow or localised carrier.", "The remaining notes are on the crystal's structure and ground state.", "The gap in r²SCAN+rVV10 is typically 20 to 30% too narrow, by our tests.", "With spin–orbit coupling a gap in r²SCAN+rVV10 is usually too narrow, so it needn't be nearer the real one than the gap without."], "structure": {"cell": {"a": 7.672, "b": 13.301, "c": 7.658, "beta": 109.33}, "sites": [["Mg", "4a", 0, 0.0735, 0], ["Mg", "4a", 0.0055, 0.239, 0.5225], ["Mg", "4a", 0.0302, 0.416, 0.023], ["Te", "4a", 0.3851, 0.0843, 0.1393], ["Te", "4a", 0.3874, 0.254, 0.6392], ["Se", "4a", 0.3868, 0.4202, 0.1406]], "relaxed_in": "r²SCAN+rVV10", "starting_structure": "a calculated one from the Alexandria database"}, "values": {"host_band_gap_eV": 3.2, "stable_charges": [1, -1], "transition_levels": [{"charges": "+1/-1", "above_valence_band_eV": 1.41, "below_conduction_band_eV": 1.8}], "formation_energy_with_fermi_level_at_valence_band_top_eV": {"+1": 0.64, "-1": 3.45}, "formation_energy_with_fermi_level_in_mid_gap_eV": 1.85, "growth_for_these_energies": {"favours_the_defect": "most", "chemical_potentials_from_elements_at_0_K_eV": {"H": -0.71}, "in_equilibrium_with": ["H₂ gas at 1000 K and 1 bar"]}}, "ground_state": {"method": "r²SCAN+rVV10", "program": "our DFT code", "energy_above_hull_meV_per_atom": 18, "magnetic_order": "none"}, "notes_on_the_results": {"notes": ["Aligned by the mean electrostatic potential, HSE06's valence-band top lies 0.29 eV below r²SCAN+rVV10's, and its conduction-band bottom 0.01 eV below r²SCAN+rVV10's, whose gap is 2.93 eV with the supercell's settings. These values leave out spin–orbit coupling, which narrows the ground state's gap by 0.19 eV. Unless it is said below, a deep level stays put while those edges move, so its depth changes by that edge's shift.", "The level (+1/−1) takes more than one electron at once (negative U), and there the charge 0 lies 0.22 eV higher with its hole self-trapped (and its self-interaction taken out).", "At a charge of +1, it has 1 Te at 1.74 Å. At a charge of −1, it has 3 Mg at 2.03 to 2.07 Å.", "The following capture's numbers are only for information, and aren't settled, since one of its two states is never stable. At a charge of 0 the defect can capture an electron from the conduction-band bottom, which frees 2.02 eV. The atoms then move, by 6.4 amu^½ Å in mass-weighted distance, and give 1.26 eV to phonons, so the emission peaks at 0.76 eV. Of that relaxation, 0.15 eV is the correction for the cell's size, mostly for the ions' polarisation beyond it. The motion and its forces are only those within the cell. By the forces that set off that motion, the phonons' mean energy is 59 meV, and so the Huang–Rhys factor is 22. That makes the band 0.64 eV wide at half its height in the cold, and 0.71 eV at 300 K. The two states' parabolas cross 0.11 eV up, which is the classical barrier to capture without light. Any error in HSE06's gap passes into these energies. This capture is at the level (0/−1), 1.18 eV above the valence-band top and 2.02 eV below the conduction-band bottom. That isn't among the levels above, since the state at a charge of 0 misses being stable by 0.22 eV where it comes nearest. In that state the hole traps itself. 38% of its orbital is on one Te, with 34% on one H nearby. The Te's 4 bonds to Mg, of 2.75 to 2.78 Å, lengthen by 0.04 Å. Of the atoms that hold it, one H and one Te close from 3.24 to 2.48 Å.", "With the Fermi level at the valence-band top, the formation energy is 2.27 eV at a charge of 0. By these runs that charge is never stable."]}, "run_times": {"this_property": ["Our DFT code, r²SCAN single point, 2 runs (12 atoms): 9 s (3×3×3 k-mesh) and 24 s (5×5×5 k-mesh) on 4 vCPUs (AMD EPYC).", "Our DFT code, r²SCAN single point with band energies (12 atoms, 3×3×3 k-mesh, bands at 72 k-points): 13 s on 16 vCPUs (AMD EPYC).", "Our DFT code, r²SCAN single point with band energies (12 atoms, 3×3×3 k-mesh, bands at 13 k-points): 17 s on 4 vCPUs (AMD EPYC).", "Our DFT code, HSE06 single point with band energies (12 atoms, 20 k-points, bands at 2 k-points): 1.7 min on 16 vCPUs (AMD EPYC).", "Our DFT code, r²SCAN single point with band energies (12 atoms, 4×4×4 k-mesh, bands at 4 k-points): 24 s on 4 vCPUs (AMD EPYC).", "Our DFT code, r²SCAN DFPT Γ-point phonons, permittivity and Born charges with their ground state (12 atoms, 3×3×3 k-mesh, further k-points of its own for the field's response): 80 s on 16 vCPUs (AMD EPYC).", "pydefect, finite-size charge corrections, 20 runs: 2 to 4 s each on 4 vCPUs (AMD EPYC), summing to 57 s.", "Its runs, timed or not, include those on the perfect crystal, and any on an element, but not those behind its hull of competing phases."]}}